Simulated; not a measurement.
{"formula": "CaIn2S4", "space_group": "Cccm", "property": "phonon spectrum", "method": {"name": "harmonic phonons by finite displacements in r²SCAN", "program": "The DFT code for the forces and phonopy 4.13 for the interpolation, with our own scripts for the force constants and sums", "known_error": "In our tests of r²SCAN on insulators without moments, the highest optical frequency at Γ, without any longitudinal shift, was typically 1.3% from the measured one (91 crystals) and the entropy at 298 K 1.2% (62), with nine in ten within about 6 and 4%, but one soft polar mode was 30% too low."}, "notes": ["The force constants are from frozen waves at 6 distinct wavevectors, on a superlattice that is at least 12 Å across.", "The LO–TO splitting is from Born charges and ε∞ found by perturbation theory with r²SCAN.", "The sums over the modes are given whether or not the crystal survives to each temperature, and leave out anharmonicity and thermal expansion.", "An instability between the calculated wavevectors could be missed, as could a weak one to a uniform strain.", "The Debye temperature is that of a Debye spectrum with the same mean frequency, and can lie far from the usual one, which rests on the sound waves.", "The dispersion's lines are in the reciprocal axes of the conventional cell, and run from Γ up to the wave that doubles the primitive cell. A point with * is interpolated, which is least sure for the lowest branches, and can make a real mode imaginary. At ζ = 0 the longitudinal modes have their shift for that direction.", "Wavevectors q are in the reciprocal axes of the conventional cell. After ≡ comes the shortest equivalent one.", "The remaining notes are on the crystal's structure and ground state.", "The gap in r²SCAN is typically 20 to 30% too narrow, by our tests."], "values": {"has_imaginary_modes": false, "highest_frequency_cm-1": 376, "optical_frequencies_at_gamma_cm-1": [47, 54, 55, 62, 77, 77, 81, 86, 107, 111, 120, 128, 138, 140, 146, 147, 161, 164, 165, 169, 182, 188, 193, 231, 233, 253, 254, 254, 259, 276, 282, 301, 312, 314, 325, 332, 335, 367, 376], "frequencies_at_zone_boundary_cm-1": {"q = (0, 0, 1/2)": [28, 28, 32, 32, 59, 59, 63, 63, 79, 79, 95, 95, 118, 118, 142, 142, 144, 144, 145, 145, 164, 164, 166, 166, 223, 223, 232, 232, 254, 254, 255, 255, 279, 279, 313, 313, 327, 327, 339, 339, 372, 372], "q = (1, 0, 0) ≡ (0, 1, 0)": [47, 58, 59, 60, 62, 63, 66, 73, 78, 90, 98, 99, 102, 104, 140, 144, 146, 159, 164, 169, 171, 172, 173, 178, 192, 202, 242, 243, 245, 254, 254, 276, 278, 289, 300, 323, 328, 333, 347, 348, 353, 362], "q = (1/2, 1/2, 0)": [49, 49, 50, 64, 65, 66, 70, 71, 96, 101, 111, 111, 117, 120, 128, 130, 133, 137, 141, 147, 162, 168, 170, 176, 187, 191, 231, 245, 255, 263, 264, 268, 287, 290, 306, 318, 318, 329, 337, 347, 360, 365], "q = (1/2, 1/2, 1/2)": [49, 55, 59, 59, 64, 66, 67, 72, 99, 103, 112, 113, 114, 115, 129, 136, 140, 140, 142, 148, 155, 157, 167, 170, 196, 198, 232, 244, 256, 263, 268, 275, 277, 279, 306, 322, 323, 330, 338, 346, 361, 362], "q = (1, 0, 1/2) ≡ (0, 1, 1/2)": [51, 51, 59, 59, 68, 68, 68, 68, 78, 78, 101, 101, 114, 114, 142, 142, 149, 149, 158, 158, 170, 170, 181, 181, 200, 200, 242, 242, 248, 248, 264, 264, 286, 286, 315, 315, 327, 327, 351, 351, 357, 357]}, "dispersion_cm-1": {"(ζ, 0, 0)": {"ζ = 0": [0, 0, 0, 49, 54, 55, 62, 77, 77, 81, 86, 109, 111, 120, 128, 138, 140, 147, 158, 161, 164, 165, 169, 182, 188, 193, 233, 249, 253, 254, 254, 275, 276, 282, 301, 314, 325, 332, 335, 351, 367, 376], "ζ = 1/2*": [36, 45, 56, 59, 59, 68, 68, 78, 103, 104, 108, 113, 116, 122, 124, 125, 132, 144, 146, 151, 152, 168, 168, 171, 188, 190, 236, 241, 261, 263, 264, 269, 282, 291, 313, 316, 318, 318, 342, 347, 359, 366], "ζ = 1": [47, 58, 59, 60, 62, 63, 66, 73, 78, 90, 98, 99, 102, 104, 140, 144, 146, 159, 164, 169, 171, 172, 173, 178, 192, 202, 242, 243, 245, 254, 254, 276, 278, 289, 300, 323, 328, 333, 347, 348, 353, 362]}, "(0, ζ, 0)": {"ζ = 0": [0, 0, 0, 47, 54, 55, 62, 77, 77, 81, 86, 107, 111, 127, 128, 138, 140, 146, 161, 164, 165, 169, 182, 188, 193, 206, 231, 244, 253, 254, 254, 259, 276, 282, 301, 312, 325, 332, 335, 342, 367, 376], "ζ = 1/2*": [31, 33, 50, 58, 62, 62, 66, 73, 73, 77, 92, 107, 116, 118, 132, 138, 141, 144, 162, 168, 168, 170, 181, 191, 193, 198, 236, 243, 248, 253, 255, 270, 277, 286, 301, 324, 325, 332, 334, 346, 361, 370], "ζ = 1": [47, 58, 59, 60, 62, 63, 66, 73, 78, 90, 98, 99, 102, 104, 140, 144, 146, 159, 164, 169, 171, 172, 173, 178, 192, 202, 242, 243, 245, 254, 254, 276, 278, 289, 300, 323, 328, 333, 347, 348, 353, 362]}, "(0, 0, ζ)": {"ζ = 0": [0, 0, 0, 47, 54, 55, 62, 77, 77, 81, 86, 107, 111, 120, 128, 138, 140, 146, 147, 161, 164, 165, 169, 182, 188, 231, 233, 241, 253, 254, 254, 259, 276, 282, 312, 314, 325, 332, 335, 341, 367, 376], "ζ = 1/4*": [14, 16, 33, 41, 45, 60, 64, 73, 78, 80, 89, 102, 115, 119, 132, 140, 140, 145, 147, 161, 162, 164, 168, 168, 205, 232, 233, 236, 254, 254, 254, 258, 277, 281, 312, 313, 325, 330, 337, 341, 368, 374], "ζ = 1/2": [28, 28, 32, 32, 59, 59, 63, 63, 79, 79, 95, 95, 118, 118, 142, 142, 144, 144, 145, 145, 164, 164, 166, 166, 223, 223, 232, 232, 254, 254, 255, 255, 279, 279, 313, 313, 327, 327, 339, 339, 372, 372]}}, "density_of_states": {"bin_width_cm-1": 20, "percent_of_modes": [0, 2, 7, 12, 4, 7, 7, 9, 9, 4, 1, 3, 6, 7, 3, 4, 7, 4, 4]}, "mean_frequency_cm-1": 185, "mean_frequency_by_element_cm-1": {"Ca": 129, "In": 124, "S": 230}, "debye_temperature_of_the_mean_frequency_K": 355, "widest_gap_cm-1": 9, "branch_groups": [{"branches": 34, "range_cm-1": [0, 291], "kinetic_energy_percent": {"S": 51, "In": 32, "Ca": 18}}, {"branches": 8, "range_cm-1": [300, 376], "kinetic_energy_percent": {"S": 85, "In": 15}}], "zero_point_energy_meV_per_atom": 34.4, "vibrational_free_energy_meV_per_atom": {"50 K": 34, "100 K": 30, "200 K": 10, "298 K": -19, "600 K": -152, "1000 K": -387}, "vibrational_entropy_J_per_K_mol_atoms": {"50 K": 4.3, "100 K": 11.9, "200 K": 24.4, "298 K": 33.2, "600 K": 49.9, "1000 K": 62.5}, "isochoric_heat_capacity_J_per_K_mol_atoms": {"50 K": 7.4, "100 K": 14.7, "200 K": 21.0, "298 K": 23.0, "600 K": 24.4, "1000 K": 24.8}, "isochoric_specific_heat_at_298_K_J_per_g_K": 0.404, "mean_on_site_force_constant_N_per_m": {"Ca": 44, "In": 162, "S": 115}, "rms_displacement_along_one_axis_at_298_K_Å": {"Ca": 0.134, "In": 0.116, "S": 0.114}, "rms_displacement_along_one_axis_at_0_K_Å": {"Ca": 0.061, "In": 0.043, "S": 0.055}, "rms_displacement_by_axis_at_298_K_Å": {"Ca": {"a": 0.145, "b": 0.139, "c": 0.117}, "In": {"a": 0.088, "b": 0.13, "c": 0.126}, "S": {"a": 0.107, "b": 0.123, "c": 0.11}}}, "structure": {"cell": {"a": 6.544, "b": 10.208, "c": 10.259}, "sites": [["Ca", "4a", 0, 0, 0.25], ["In", "8l", 0.0036, 0.2813, 0], ["S", "8k", 0.25, 0.25, 0.1818], ["S", "8l", 0.2117, 0.9292, 0]], "relaxed_in": "r²SCAN", "starting_structure": "a calculated one from the Open Quantum Materials Database"}, "ground_state": {"method": "r²SCAN", "program": "dft", "energy_above_hull_meV_per_atom": 41, "magnetic_order": "none"}, "notes_on_the_results": {"notes": ["The optical frequencies at Γ are without the shift of the longitudinal modes, which takes none above the highest.", "The zone's boundary is listed only where a wave doubles the cell. The softest mode there has 62% of its kinetic energy on In and 32% on S, and moves the atoms mostly along b."]}, "run_times": {"this_property": ["r²SCAN single point (14 atoms, 64 k-points): 26 s on 4 vCPUs (AMD EPYC).", "r²SCAN single point, 58 runs: from 8 s (14 atoms, 64 k-points) to 25 s (28 atoms, 32 k-points) on 16 vCPUs (AMD EPYC), summing to 16 min.", "r²SCAN DFPT permittivity and Born charges with their ground state (14 atoms, 48 k-points, further k-points of its own for the field's response): 19 s on 16 vCPUs (AMD EPYC).", "phonopy, phonon spectrum and thermal properties from given force constants (14 atoms): 3 s on 4 vCPUs (AMD EPYC).", "phonopy, phonon density of states from given force constants (14 atoms): 2 s on 4 vCPUs (AMD EPYC).", "phonopy, phonon dispersion from given force constants (14 atoms): 2 s on 4 vCPUs (AMD EPYC).", "Together these used 4.4 vCPU-hours."]}}